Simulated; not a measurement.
{"formula": "AgAuZn2", "space_group": "Fm-3m", "property": "electron–phonon coupling and superconductivity", "method": {"name": "Harmonic phonons and their coupling to the electrons by linear response in r²SCAN, without spin–orbit coupling, and then the isotropic Eliashberg equations, with an assumed μ* of 0.13, the conventional value (arXiv:cond-mat/9604124), which we take at the phonons' root mean square energy", "program": "dft", "known_error": "In our tests on 39 superconductors it gave 0.3 to 5.5 times the measured transition temperature, and typically 1.3 times, on 20 its λ was typically 1.5 times the value inferred from experiment, and a few metals that hardly superconduct, or don't, got transitions of up to 12 K."}, "notes": ["The mesh of phonons stands for a supercell 18 Å wide. The electrons' smearing of 0.4 eV, with which the phonons were calculated, can hide a weak charge-density wave. For the sums over the Fermi surface, the phonons and their coupling were interpolated onto a much denser mesh.", "Spin–orbit coupling is left out, which may matter with Au.", "Our own script gets the gap at 0 K, which is Δ and not 2Δ, from the isotropic transition by Mitrović's fit, the coherence length from that gap, and the penetration depth from λ and the plasma energy, as means over directions for a crystal without defects."], "caution": "Some of these results are doubtful; see the notes after them.", "structure": {"cell": {"a": 6.283}, "sites": [["Ag", "4a", 0, 0, 0], ["Au", "4b", 0.5, 0.5, 0.5], ["Zn", "8c", 0.25, 0.25, 0.25]], "relaxed_in": "r²SCAN", "starting_structure": "a measured one from the Crystallography Open Database"}, "values": {"electron_phonon_coupling_lambda": 0.45, "lambda_by_the_element_that_moves": {"Ag": 0.12, "Au": 0.16, "Zn": 0.17}, "three_lowest_branches_share_of_lambda_percent": 52, "most_strongly_coupled_share_of_the_zone_that_gives_half_of_lambda_percent": 44, "superconducting_temperature_K": 0.32, "superconducting_temperature_at_other_mu_star_K": {"0.10": 0.63, "0.16": 0.14}, "superconducting_temperature_anisotropic_K": 0.36, "superconducting_temperature_by_mcmillans_formula_K": 0.39, "superconducting_temperature_by_allen_and_dynes_formula_K": 0.4, "superconducting_gap_meV": 0.049, "london_penetration_depth_nm": 26, "coherence_length_nm": 4400, "sommerfeld_coefficient_with_phonon_enhancement_mJ_per_K2_per_mol_of_formula_units": 3.2, "states_of_both_spins_at_fermi_level_per_eV_per_atom": 0.23, "plasma_energy_eV": 9.3, "root_mean_square_fermi_speed_1e6_m_per_s": 1.49, "coupling_weighted_logarithmic_mean_phonon_energy_meV": 8.0, "coupling_weighted_root_mean_square_phonon_energy_meV": 11, "lambda_times_mean_square_phonon_energy_meV2": 56, "phonon_energy_below_which_half_of_lambda_lies_meV": 7.6, "highest_phonon_energy_meV": 22}, "ground_state": {"method": "r²SCAN", "program": "dft", "energy_above_hull_meV_per_atom": 0, "magnetic_order": "none"}, "notes_on_the_results": {"notes": ["The anisotropic transition temperature is from equations that let the gap vary over the Fermi surface, and follow the density of states away from the Fermi level. At a quarter of that temperature, the middle 90% of the states at the Fermi level have gaps of 0.038 to 0.065 meV, a spread of 51% of their mean. With a transition under 1 K, that spread is unsure, and isn't among the values.", "With an eighth of the points on the mesh for the Fermi surface, λ comes out within 1%, and the transition within 0.1 K. The full mesh's density of states is within 3% of the converged one. There were 2 runs, in which the phonons' mesh, the k-points and the Fermi surface's mesh stood for supercells of the following widths. At 13, 40 and 98 Å, the softest phonons depended much on their interpolation, and λ was 0.44. The run at 18, 36 and 116 Å gave this result.", "The remaining notes are on the crystal's structure and ground state.", "Learned potentials relaxed some other structures of this formula and put them higher, and DFT didn't calculate them, so one may still be lower."]}, "run_times": {"this_property": ["r²SCAN single point (4 atoms, 5×5×5 k-mesh): 7 s on 4 vCPUs (AMD EPYC).", "r²SCAN relaxation, 2 runs (4 atoms, 4 steps): 7 s (9×9×9 k-mesh) and 13 s (15×15×15 k-mesh) on 4 vCPUs (AMD EPYC).", "r²SCAN DFPT electron–phonon coupling with its ground state, Boltzmann resistivity and Eliashberg equations, 2 runs (4 atoms): 14 min (9×9×9 k-mesh, 3×3×3 q-mesh, 22×22×22 fine k- and q-mesh) and 30 min (8×8×8 k-mesh, 4×4×4 q-mesh, 26×26×26 fine k- and q-mesh) on 16 vCPUs (AMD EPYC).", "Together these used 12 vCPU-hours."]}}